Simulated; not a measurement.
{"material": "AlN with Ca on 8.33% of the cation sites and Si on 8.33% of the cation sites, as a (0001) film at +2% biaxial strain", "series": ["AlN with 4 X on cation sites and 4 Si on cation sites, in a cell of 48 formula units, as a film at +2% strain: the element X changes", "AlN with 4 Ca on cation sites and 4 X on cation sites, in a cell of 48 formula units, as a film at +2% strain: the element X changes", "AlN with 4 Ca on cation sites and 4 Si on cation sites, in a cell of 48 formula units, as a film: the strain changes", "AlN with n Ca on cation sites and n Si on cation sites, in a cell of 48 formula units, as a film at +2% strain: the number n changes"], "method": "Plane-wave PAW DFT in our DFT code, with static nuclei, in a neutral periodic cell of 48 formula units, Al40Ca4Si4N48. Structures were searched with the learned potential PET-MAD, which also proposed the steps, and relaxed on r²SCAN+rVV10's forces at the k-point (¼, ¼, ¼). Values in r²SCAN, PBEsol and LDA are each relaxed again in that functional, on its own lattice, and HSE06's are single points on the r²SCAN+rVV10 structures. Energies, gaps and charges are taken on four k-points that include Γ, after a search for lower electronic states, which also tries spin in the main method, and in the others if the gap is narrow. A gap is between the last filled and the first empty level there, a defect's included. The smooth cutoff is centred at 570 eV, or 510 eV in HSE06. The film is a bulk cell with no surfaces, whose plane is held at this strain from the same composition's stress-free wurtzite phase (positive is tensile). Its height is free. The cations are in one fixed quasi-random arrangement. Coordinations are Hoppe's effective ones, with their weighted bond lengths. The dopants' and vacancies' sites aren't searched again in the reversed state, so it can differ in energy. Uniform reversal is a climbing elastic band on which the columns of atoms along c are held in step. The atoms are otherwise free. A barrier is its top over the starting state. That top wasn't tested for a second unstable direction, so a lower way may lie beside it. The polarisation is half the charge that a reversal moves along c, by Berry phases. Those phases, and the images' and the reversed state's energies, are at (¼, ¼, ¼). The steepest slope is the field along c at which the band's own path would run downhill throughout. Nothing is relaxed in a field, so it only estimates the intrinsic coercive field. Real films switch by nuclei and moving walls, at lower fields. The free path holds no atoms, and its barrier depends on the cell's size. It was searched with PET-MAD, on which its way between the saddles rests. The other methods have only the saddle that is highest in the main one.", "known_errors": ["The checks against measurements give mean differences, for r²SCAN+rVV10 unless another method is named. Our marks were set beforehand. A value's is in brackets, and changes between compositions or stresses have to be within 50% of their size, with 80% going the right way.", "The polarisation, against the remanent one of AlScN, AlBN, AlYN, AlGdN, GaScN and ZnMgO films: 7% off on 15 values (mark 10%); the changes are 37% off; 6 of 6 go the right way. This met our marks.", "The steepest slope of a uniform reversal's energy against its polarisation, in stress-free cells, against alloy films' coercive fields: 4.0 times as large on 9 values (mark 50%). This missed our marks. In clamped AlScN it's 6 times. Films switch by nuclei and moving walls.", "That slope's relative changes, against those of coercive fields: the changes are 39% off; 12 of 14 go the right way. This met our marks.", "Barriers have no measured values. Other dopants weren't checked, nor the effects of vacancies.", "VASP's r²SCAN+rVV10 differs by 1% on 6 barriers (of 228 meV per formula unit on average).", "In undoped crystals, on 24 barriers (of 409 meV per formula unit on average), the differences from the RPA are 3% for r²SCAN+rVV10, 4% for r²SCAN, 8% for PBEsol, 4% for LDA and 2% for HSE06.", "The free path is searched twice, the second time harder, and the lower sound one is kept. ", "Our DFT code warns that the Berry phases' mesh is coarse, but 2×2×4 k-points changed 7 polarisations by 0.2% at most.", "Another quasi-random arrangement of the dopants changed 12 uniform barriers by 4% on average, and 19 meV per formula unit at most."], "starting_state": {"r²SCAN+rVV10": {"a_A": 3.204, "c_A": 4.964, "c_over_a": 1.55, "mean_u": 0.3877, "least_and_most_buckling_of_a_column_A": [0.31, 0.69], "volume_per_cation_site_A3": 22.06, "by_element": {"Al": {"coordination": 3.9, "bond_A": 1.909, "bader_charge_e": 2.49}, "Ca": {"coordination": 4.0, "bond_A": 2.243, "bader_charge_e": 1.43}, "Si": {"coordination": 3.9, "bond_A": 1.798, "bader_charge_e": 3.11}, "N": {"coordination": 3.7, "bond_A": 1.9, "bader_charge_e": -2.46}}, "mean_stress_in_the_plane_GPa": 7.6}, "gap_eV": {"r²SCAN+rVV10": 3.42, "HSE06": 4.2}}, "uniform_reversal": {"by the layered hexagonal structure": {"motion": "Each buckled layer flattens, and buckles the other way.", "barrier_meV_per_formula_unit": {"r²SCAN+rVV10": 320.7, "r²SCAN": 328.4, "PBEsol": 276.7, "LDA": 277.1, "HSE06": 318.7}, "polarisation_uC_per_cm2": {"r²SCAN+rVV10": 123.5, "r²SCAN": 123.4, "PBEsol": 122.0, "LDA": 123.7}, "steepest_slope_as_a_field_there_and_back_MV_per_cm": {"r²SCAN+rVV10": [32.4, 32.8], "r²SCAN": [32.9, 33.3], "PBEsol": [28.4, 28.7], "LDA": [29.1, 29.3]}, "reversed_state's_energy_meV_per_formula_unit": {"r²SCAN+rVV10": 2.6, "r²SCAN": 2.6, "PBEsol": 2.6, "LDA": 2.7}, "r²SCAN+rVV10": {"anions'_mean_travel_against_the_cations_A": 1.118, "effective_charge_of_an_anion_over_that_travel_e": -3.04, "images": {"charge_switched_uC_per_cm2": [0.0, 7.4, 18.3, 33.8, 54.8, 86.6, 123.6, 161.2, 192.1, 213.2, 228.7, 239.6, 246.9], "energy_meV_per_formula_unit": [0.0, 17.1, 63.5, 131.2, 208.7, 288.5, 320.8, 288.1, 211.8, 134.6, 66.4, 19.5, 2.6], "largest_force_left_eV_per_A": 0.03}}, "top": {"r²SCAN+rVV10": {"a_A": 3.204, "c_A": 4.359, "c_over_a": 1.361, "mean_u": 0.5007, "least_and_most_buckling_of_a_column_A": [-0.02, 0.01], "volume_per_cation_site_A3": 19.37, "by_element": {"Al": {"coordination": 3.8, "bond_A": 1.873, "bader_charge_e": 2.52}, "Ca": {"coordination": 4.6, "bond_A": 2.151, "bader_charge_e": 1.35}, "Si": {"coordination": 4.1, "bond_A": 1.804, "bader_charge_e": 3.16}, "N": {"coordination": 3.7, "bond_A": 1.872, "bader_charge_e": -2.48}}, "mean_stress_in_the_plane_GPa": -20.4}, "gap_eV": {"r²SCAN+rVV10": 3.52, "HSE06": 4.23}}}}, "lowest_free_path_found": {"search": "PET-MAD relaxed 10 paths, towards 1 reversed state. The one that was kept, by its r²SCAN+rVV10 top, began as the route by the layered hexagonal structure, taken by single columns. It has 20 high summits in PET-MAD, of which r²SCAN+rVV10 refined 1.", "barrier_meV_per_formula_unit": {"r²SCAN+rVV10": 73.3, "r²SCAN": 71.0, "PBEsol": 69.5, "LDA": 71.9, "HSE06": 70.7}, "r²SCAN+rVV10": {"barrier_eV_per_cell": 3.52, "barrier_over_the_lowest_uniform_one": 0.23, "columns_at_the_top": {"under a fifth of the way": 10, "on their way": 1, "over four fifths of the way": 13}}, "top": {"r²SCAN+rVV10": {"a_A": 3.204, "c_A": 5.002, "c_over_a": 1.561, "mean_u": 0.5117, "least_and_most_buckling_of_a_column_A": [-0.66, 0.69], "volume_per_cation_site_A3": 22.23, "by_element": {"Al": {"coordination": 3.9, "bond_A": 1.902, "bader_charge_e": 2.49}, "Ca": {"coordination": 4.1, "bond_A": 2.251, "bader_charge_e": 1.43}, "Si": {"coordination": 4.0, "bond_A": 1.812, "bader_charge_e": 3.11}, "N": {"coordination": 3.7, "bond_A": 1.895, "bader_charge_e": -2.46}}, "mean_stress_in_the_plane_GPa": 6.0}, "gap_eV": {"r²SCAN+rVV10": 3.26, "HSE06": 4.06}}}, "changes": {"from": "AlN with Ca on 8.33% of the cation sites and Si on 8.33% of the cation sites, as a (0001) film at 0% biaxial strain", "the barrier to uniform reversal by the layered hexagonal structure, in meV per formula unit": {"r²SCAN+rVV10": -146.4, "r²SCAN": -143.6, "PBEsol": -142.6, "LDA": -148.9, "HSE06": -145.1, "methods_agree_on_the_sign": "yes"}, "the barrier on the lowest free path found, in meV per formula unit": {"r²SCAN+rVV10": -7.1, "r²SCAN": -6.3, "PBEsol": -7.1, "LDA": -7.7, "HSE06": -6.2, "methods_agree_on_the_sign": "yes"}, "the polarisation that reverses by the layered hexagonal structure, in μC/cm²": {"r²SCAN+rVV10": -9.3, "r²SCAN": -9.1, "PBEsol": -9.7, "LDA": -10.1, "methods_agree_on_the_sign": "yes"}}, "r²SCAN+rVV10_structure_at_the_top_by_the_layered_hexagonal_structure": {"cell_A": [[9.611, 0.0, 0.0], [0.0, 11.097, 0.0], [0.0, 0.0, 8.717]], "fractional_positions": {"Al": "0.0026 0.0009 0.9787; 0.1648 0.2472 0.9775; 0.9974 0.1693 0.2216; 0.1663 0.4172 0.2165; 0.9962 0.0014 0.4648; 0.1624 0.2549 0.4652; 0.9962 0.1672 0.7214; 0.1578 0.4081 0.7258; 0.0021 0.4995 0.9709; 0.1625 0.7527 0.9696; 0.0004 0.6633 0.2232; 0.1661 0.9157 0.2243; 0.9999 0.4993 0.4722; 0.1603 0.7461 0.4763; 0.9959 0.6638 0.7214; 0.1582 0.9207 0.7200; 0.3296 0.9973 0.9766; 0.4946 0.2530 0.9757; 0.3316 0.1685 0.2243; 0.4972 0.4216 0.2184; 0.4988 0.2534 0.4677; 0.3278 0.1623 0.7206; 0.3291 0.4986 0.9531; 0.5028 0.7441 0.9688; 0.5008 0.9132 0.2224; 0.5078 0.7429 0.4758; 0.5057 0.9196 0.7210; 0.8348 0.2560 0.9709; 0.6646 0.1725 0.2201; 0.6713 0.0001 0.4680; 0.8315 0.2506 0.4715; 0.6681 0.1653 0.7226; 0.8394 0.4167 0.7214; 0.6699 0.5007 0.9654; 0.8387 0.7462 0.9735; 0.8333 0.9167 0.2198; 0.6701 0.5011 0.4788; 0.8361 0.7524 0.4701; 0.6805 0.6718 0.7207; 0.8382 0.9168 0.7228", "Ca": "0.3351 0.9997 0.4718; 0.5073 0.4111 0.7228; 0.3330 0.6777 0.7262; 0.6662 0.0026 0.9724", "Si": "0.3332 0.6609 0.2185; 0.3289 0.4989 0.4866; 0.8349 0.4182 0.2222; 0.6703 0.6625 0.2241", "N": "0.9985 0.0033 0.2226; 0.1629 0.2527 0.2187; 0.9977 0.1698 0.4671; 0.1695 0.4229 0.4640; 0.9974 0.0061 0.7212; 0.1607 0.2464 0.7247; 0.9955 0.1682 0.9763; 0.1658 0.4154 0.9754; 0.9923 0.4942 0.2232; 0.1758 0.7415 0.2219; 0.9972 0.6617 0.4633; 0.1448 0.9046 0.4631; 0.0007 0.4983 0.7207; 0.1403 0.7608 0.7254; 0.0017 0.6615 0.9817; 0.1631 0.9161 0.9822; 0.3328 0.0009 0.2125; 0.4972 0.2557 0.2238; 0.3289 0.1901 0.4689; 0.4943 0.4282 0.4587; 0.3305 0.9941 0.7375; 0.4976 0.2251 0.7207; 0.3306 0.1674 0.9769; 0.4975 0.4244 0.9873; 0.3283 0.5057 0.2324; 0.5017 0.7301 0.2241; 0.3331 0.6584 0.4563; 0.5216 0.9006 0.4590; 0.3115 0.4910 0.7068; 0.5293 0.7580 0.7230; 0.3312 0.6623 0.9899; 0.4810 0.9009 0.9851; 0.6689 0.0039 0.2325; 0.8336 0.2631 0.2244; 0.6663 0.1713 0.4640; 0.8340 0.4168 0.4617; 0.6733 0.0013 0.7060; 0.8325 0.2540 0.7190; 0.6669 0.1937 0.9779; 0.8368 0.4207 0.9825; 0.6781 0.5014 0.2227; 0.8267 0.7443 0.2246; 0.6735 0.6626 0.4531; 0.8360 0.9155 0.4669; 0.6931 0.5133 0.7225; 0.8389 0.7515 0.7193; 0.6712 0.6648 0.9923; 0.8546 0.9041 0.9761"}}, "run_times": ["one route's r²SCAN+rVV10 relaxations and elastic bands in our DFT code, with starts and steps from PET-MAD (96 atoms): 2,961 s on 8 vCPUs (Intel Xeon).", "a search for paths with PET-MAD, and its r²SCAN+rVV10 saddles in our DFT code, 2 runs (96 atoms): 3,010 to 8,182 s each on 16 vCPUs (Intel Xeon).", "r²SCAN+rVV10 single points in our DFT code, with a search for lower electronic states and Bader charges (96 atoms): 251 s on 8 vCPUs (AMD EPYC 9755).", "the phases, bands and saddle relaxed again in r²SCAN, in our DFT code, with steps from PET-MAD (96 atoms): 531 s on 8 vCPUs (AMD EPYC).", "r²SCAN single points in our DFT code, with a search for lower electronic states (96 atoms): 68 s on 8 vCPUs (Intel Xeon).", "the phases, bands and saddle relaxed again in PBEsol, in our DFT code, with steps from PET-MAD (96 atoms): 444 s on 8 vCPUs (AMD EPYC).", "PBEsol single points in our DFT code, with a search for lower electronic states (96 atoms): 40 s on 8 vCPUs (AMD EPYC).", "the phases, bands and saddle relaxed again in LDA, in our DFT code, with steps from PET-MAD (96 atoms): 280 s on 8 vCPUs (Intel Xeon).", "LDA single points in our DFT code, with a search for lower electronic states (96 atoms): 36 s on 8 vCPUs (AMD EPYC 9755).", "HSE06 single points in our DFT code, with a search for lower electronic states (96 atoms): 22 s on one H100.", "r²SCAN+rVV10 single points in our DFT code, with a search for lower electronic states and Berry phases (96 atoms): 127 s on 8 vCPUs (AMD EPYC).", "r²SCAN single points in our DFT code, with a search for lower electronic states and Berry phases (96 atoms): 135 s on 8 vCPUs (Intel Xeon).", "PBEsol single points in our DFT code, with a search for lower electronic states and Berry phases (96 atoms): 163 s on 8 vCPUs (AMD EPYC).", "LDA single points in our DFT code, with a search for lower electronic states and Berry phases (96 atoms): 69 s on 8 vCPUs (AMD EPYC)."]}